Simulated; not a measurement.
{"formula": "CsFeS2", "space_group": "Immm", "property": "magnetic ground state among collinear orders", "method": {"name": "r²SCAN+rVV10", "program": "dft", "known_error": "On insulators without a U in our tests, it told rightly whether a magnet has a net moment or is an antiferromagnet in 124 of 135, missed measured ordered moments by 0.4 μB on average, and gave an order to 9 of 22 that really have none. Its competing phases and elements may have used one too. Put on one zero, their energies agreed within 0.13 meV per atom in nine of ten, but about one magnetic run in fifty ended in another state."}, "notes": ["The moments are spins alone, and a site's is that within a sphere whose radius is about 0.4 of its atom's shortest bond.", "Without a U, the gap in r²SCAN+rVV10 of a compound with moments on an open d shell can be several times too narrow."], "caution": "Some of these results are doubtful; see the notes after them.", "structure": {"cell": {"a": 5.436, "b": 7.103, "c": 11.737}, "sites": [["Cs", "4i", 0, 0, 0.3305], ["Fe", "4e", 0.2486, 0, 0], ["S", "4g", 0, 0.2485, 0], ["S", "4j", 0.5, 0, 0.1504]], "relaxed_in": "r²SCAN+rVV10", "starting_structure": "a measured one from the Crystallography Open Database"}, "values": {"magnetic_order": "antiferromagnetic", "kind_of_order_is_decided_in_this_method": true, "net_moment_μB_per_formula_unit": 0.0, "site_moments_μB": {"Fe": [3.24, -3.24]}, "list_of_orders": [{"order": "spins opposed in all of the Fe–Fe pairs at 2.69 Å, half at 6.82 Å and all at 7.01 Å", "energy_meV_per_magnetic_atom": -569}, {"order": "the ground state's order (spins opposed in all of the Fe–Fe pairs at 2.69 Å, all at 6.82 Å and none at 7.01 Å)", "energy_meV_per_magnetic_atom": -569}, {"order": "spins opposed in all of the Fe–Fe pairs at 2.69 Å, 1/4 at 6.82 Å and half at 7.01 Å", "energy_meV_per_magnetic_atom": -568}, {"order": "spins opposed in all of the Fe–Fe pairs at 2.69 Å, half at 6.82 Å and none at 7.01 Å", "energy_meV_per_magnetic_atom": -568}, {"order": "parallel spins (2.6 μB on Fe)", "energy_meV_per_magnetic_atom": 0}]}, "ground_state": {"method": "r²SCAN+rVV10", "program": "dft", "energy_above_hull_meV_per_atom": 0}, "notes_on_the_results": {"notes": ["By their coarse meshes of k-points, the list's energies can be several meV off.", "In a separate calculation of its elastic constants at 0 K, a strain lowered the structure's energy, so it came out mechanically unstable. These values are for it undistorted.", "Spins are opposed in all of the Fe–Fe pairs at 2.70 Å and in all at 2.73 Å. The spins form alternating (101) layers, 2.5 Å apart.", "This is the lowest state found from 14 collinear starts. The list's distances and energies, per Fe, are from rougher runs with fewer k-points, on the structure relaxed from parallel spins. With the two compared states relaxed and with the full k-points, this state lies 585 meV per Fe below parallel spins. The order that is lowest in the list has no final run to set against this one, so the pattern of the opposed spins is in doubt. The list leaves out further states, from −566 up. In the list, the state at 0 is a metal.", "Parallel spins stay a metal, where this order has a gap. They may have missed a filling of the orbitals that would give them one too, so the difference between the two may not be a coupling of the spins."]}}